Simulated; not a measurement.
{"formula": "Zn2Ga2Sn", "space_group": "I4/mmm", "property": "orbital make-up of the electronic states", "method": {"name": "r²SCAN, with Löwdin's projections of the states", "program": "our DFT code", "known_error": "In our tests on 61 crystals, our DFT code and VASP agreed within 0.05 eV on a centre and 1 point on a share nine times in ten, but another choice of orbitals often changes a share by 10 to 60% of itself, and typically moves a centre by 0.1 eV, or by 0.3 for an early metal's d and 0.7 for a metal's p."}, "notes": ["Our DFT code projects the states on free atoms' orbitals, made orthogonal by Löwdin's method, and our own script averages over energy, so counts and shares are approximate.", "A shell's centre is the mean energy of the middle 80% of its filled states, over all its element's atoms, and its marks are the means around their 10% and 90% points. Its count includes its share of the bonds, so a formally empty shell has one too.", "In our tests against measurement (in arXiv:1505.05245 and arXiv:2007.11150), r²SCAN put the d states of Zn and Cd 1.6 to 3.2 eV too high.", "Energies are from the Fermi level, and states are counted down to −17 eV. A shell may have gaps between its marks, so its centre is a mean and needn't be a level. Weight in a distant band can pull a mark far out, and the centre too.", "Densities of states are of both spins, and are converged to about 5%, except beside narrow peaks and in dips. Those at the Fermi level are averaged over about 0.1 eV, so beside a steep edge they take in its tail.", "The rest of the states lies in shells that aren't named, such as most elements' outer s, or in no orbital, as between the atoms. Most metals' empty p shells aren't projected on, so their neighbours' counts and shares take in part of that weight.", "These states are calculated without spin–orbit coupling, which would split Sn 5p.", "The remaining notes are on the crystal's structure and ground state.", "r²SCAN puts grey tin, the reference for Sn, about 0.1 eV per atom too far below white tin, the metal (against the real difference in Mehl et al., arXiv:2010.07168). So a metal's formation energy can be about 0.1 eV too high for each Sn atom, as our fit to measured intermetallics also finds, with a wide scatter. That changes its energy above the hull only where elemental Sn is a competing phase."], "values": {"filled_shells": {"Zn 3d": {"electrons_per_atom": 10.0, "centre_eV": -7.75, "lower_mark_eV": -8.2, "upper_mark_eV": -7.4}, "Ga 4s": {"electrons_per_atom": 1.4, "centre_eV": -6.55, "lower_mark_eV": -10.1, "upper_mark_eV": -1.9}, "Ga 4p": {"electrons_per_atom": 2.7, "centre_eV": -3.77, "lower_mark_eV": -8.6, "upper_mark_eV": -0.8}, "Sn 5s": {"electrons_per_atom": 1.6, "centre_eV": -6.26, "lower_mark_eV": -10.1, "upper_mark_eV": -1.6}, "Sn 5p": {"electrons_per_atom": 2.1, "centre_eV": -3.63, "lower_mark_eV": -8.8, "upper_mark_eV": -0.7}}, "states_at_the_fermi_level_per_eV_per_atom": 0.31, "mean_states_per_eV_per_atom_in_ranges_from_the_fermi_level": {"−1.5 to 0 eV": 0.35, "−0.3 to 0 eV": 0.29, "0 to 0.3 eV": 0.34, "0 to 1.5 eV": 0.35}, "shares_at_the_fermi_level_percent": {"Ga 4p": 42, "Sn 5p": 22, "Ga 4s": 9, "Sn 5s": 7, "Zn 3d": 1, "the rest": 19}, "states_at_the_fermi_level_per_eV_per_atom_of_its_element": {"Zn 3d": 0.01, "Ga 4s": 0.071, "Ga 4p": 0.32, "Sn 5s": 0.11, "Sn 5p": 0.34}}, "structure": {"cell": {"a": 4.054, "c": 11.493}, "sites": [["Zn", "4d", 0, 0.5, 0.25], ["Ga", "4e", 0, 0, 0.3911], ["Sn", "2a", 0, 0, 0]], "relaxed_in": "r²SCAN", "starting_structure": "a calculated one from the Alexandria database"}, "ground_state": {"method": "r²SCAN", "program": "our DFT code", "energy_above_hull_meV_per_atom": 113, "magnetic_order": "none"}, "notes_on_the_results": {"notes": ["Within 1.5 eV of the Fermi level the density of states, per eV and atom and averaged over about 0.1 eV, is highest (0.46) at −1.15 eV. Within 1.5 eV of the Fermi level it is lowest (0.26) at −0.40 eV."]}, "run_times": {"this_property": ["Our DFT code, r²SCAN single point with density of states (5 atoms, 9×9×9 k-mesh, 17×17×17 k-mesh for the density of states): 38 s on 4 vCPUs (Intel Xeon)."]}}